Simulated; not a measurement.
{"formula": "Sr2Pt2Zn3", "space_group": "C2/m", "property": "Bader charges", "method": {"name": "r²SCAN, with Bader's analysis of the density", "program": "our DFT code", "known_error": "In our tests on over 100 crystals, our DFT code's and VASP's mean charges of an element differed by 0.01 e in the median, and by about 0.3 e at most, in perchlorates, where our DFT code's match a calculation with all the electrons."}, "notes": ["Sites are numbered by element in the order of the structure's list, and are given only where an element's atoms differ by 0.05 e or more.", "A Bader charge is not an oxidation state: in a salt it's usually smaller, and in an alloy it also counts how the atoms share the space.", "Our own script averages the atoms' charges, and gives any maximum of the density on a bond between two like atoms of a non-metal or metalloid to those atoms.", "Electrons between the atoms, as in an electride, count as an atom's unless the density has a maximum there.", "The values leave out spin–orbit coupling."], "values": {"mean_charges_e": {"Sr": 1.34, "Pt": -1.4, "Zn": 0.04}, "charges_of_unlike_sites_e": {"Zn1": 0.17, "Zn2": -0.02}, "mean_basin_volumes_Å3": {"Sr": 20.0, "Pt": 27.8, "Zn": 18.7}}, "structure": {"cell": {"a": 11.006, "b": 4.135, "c": 7.491, "beta": 117.19}, "sites": [["Sr", "4i", 0.3624, 0, 0.2336], ["Pt", "4i", 0.3685, 0, 0.7966], ["Zn", "2a", 0, 0, 0], ["Zn", "4i", 0.1607, 0, 0.434]], "relaxed_in": "r²SCAN", "starting_structure": "a calculated one from the Alexandria database"}, "ground_state": {"method": "r²SCAN", "program": "our DFT code", "energy_above_hull_meV_per_atom": 17, "magnetic_order": "none"}, "run_times": {"this_property": ["Our DFT code, r²SCAN single point with Bader charges (7 atoms, 672 k-points): 15 s on 16 vCPUs (AMD EPYC)."]}}